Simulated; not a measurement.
{"material": "AuTe2I", "space_group": "Pmma (51)", "method": "Plane-wave PAW DFT in our DFT code, on a perfect, fully ordered crystal, which may really be disordered, or stable only at another pressure or temperature. The main method, r²SCAN, relaxed it at 0 K within its space group, and searched its primitive cell for a lower electronic or magnetic state. Its Fermi surface is in r²SCAN, PBEsol, LAK (the meta-GGA of Lebeda, Aschebrock and Kümmel), HSE06 and r²SCAN with spin–orbit coupling, all from that structure and any moments, with no further search. Spin–orbit coupling is left out unless it's named. The interpolated bands were cut into sheets at a row of energies, for a thermal mean at 295 K, and Chambers's formula was summed over the electrons' semiclassical orbits on them, without magnetic breakdown. Except in any section on phonons, the scattering isn't calculated. Every state is assumed to have either the same mean free path λ or the same relaxation time, whose size then cancels from the weak-field Hall coefficient.", "definitions": "The Hall tensor R is that of E = (R B) × J, and is negative for electrons. Its mean is a third of its trace. The Hall density is 1/|eR|, from that mean, and counts the carriers only for a single round pocket. ρλ is the resistivity times an equal path, and its mean is that of the mean conductivity. The Hall mobility is the size of the mean R over the mean resistivity, so in an anisotropic metal it mixes directions. It's left out where the anisotropy is extreme, or puts it above the mobility for every choice of axes. The ballistic conductance is per area of the named plane. x lies along a, y in the plane of a and b, and z at right angles to both.", "tests": "Our tests, as shares of a Hall tensor's largest component (or of 0.5e-10 m³/C, if that is more), for assumed scattering: in the main method, finer meshes and sheets moved about 4,000 metals' tensors at 0 K by a median 0.3%, about one in 100 by over 10%, and the worst by 56%. Our own sum over the triangles stands in for the orbits where the usual sheets failed, where ρλ differs over tenfold between directions, or where the tensors at 0 and 295 K lie very far apart. In PBEsol, VASP with BoltzTraP2 repeated 131 cells of up to 8 atoms within a median 2.5% for equal paths and 5% for equal times, though a tenth were over about 20% off, and the worst 73%. The finer settings moved the mean transverse magnetoresistance at 100 T nm by a median 0.3% of itself and up to 20%, where it's over 0.001%. HSE06's k-mesh is twice as coarse as the others', and neither it nor the phonons' meshes were tested.", "lab_check": "Our Hall coefficients missed their lab check, which was fixed beforehand for equal paths. In 15 nonmagnetic compounds at room temperature, two of them silicides and none an aluminide, the main method's differed from the measured ones by a median 59%, with one sign wrong, and 5 of 14 elements' signs were wrong too. For equal times the compounds' differed by 57%, with no sign wrong. With the phonons' own scattering they differed by 39%, with no sign wrong, in the 14 that gave a value. Most of the measurements are of films or were read off figures, and three doubtful ones were left out. Other studies of three of our worst misses, which we looked for only afterwards, differ from those used by up to tenfold and lie nearer to ours, so these figures may overstate our errors up to twofold.", "doubts": ["Dispersion may matter to its structure, and was left out, so any weakly bound layers or chains may lie too far apart.", "Some of these results are doubtful; see the notes after them."], "with_the_phonons'_scattering": "Its phonons weren't calculated, so its stability is unchecked too.", "Hall_coefficient_at_295_K_for_assumed_scattering_1e-10_m3_C": {"r²SCAN": {"equal_mean_free_paths": {"field along a": 94.3, "field along b": -442.0, "field along c": -103.0, "mean": -150.0}, "equal_relaxation_times": {"field along a": 142.0, "field along b": -545.0, "field along c": -130.0, "mean": -178.0}}, "PBEsol": {"equal_mean_free_paths": {"field along a": 51.4, "field along b": -246.0, "field along c": -74.7, "mean": -89.7}, "equal_relaxation_times": {"field along a": 43.4, "field along b": -321.0, "field along c": -113.0, "mean": -130.0}}, "LAK": {"equal_mean_free_paths": {"field along a": 122.0, "field along b": -613.0, "field along c": -119.0, "mean": -203.0}, "equal_relaxation_times": {"field along a": 247.0, "field along b": -694.0, "field along c": -121.0, "mean": -189.0}}, "HSE06": {"equal_mean_free_paths": {"field along a": 294.0, "field along b": -921.0, "field along c": -169.0, "mean": -265.0}, "equal_relaxation_times": {"field along a": 313.0, "field along b": -1050.0, "field along c": -230.0, "mean": -324.0}}, "r²SCAN with spin–orbit coupling": {"equal_mean_free_paths": {"field along a": 56.9, "field along b": -309.0, "field along c": -72.5, "mean": -108.0}, "equal_relaxation_times": {"field along a": 80.6, "field along b": -391.0, "field along c": -88.9, "mean": -133.0}}}, "its_mean_for_equal_paths": {"sign": "All 5 methods with a value have it negative, though they share that assumption.", "range_across_methods_1e-10_m3_C": 175.0, "as_percent_of_their_mean_size": 110.0}, "from_that_mean": {"r²SCAN": {"sign": "as of electrons", "Hall_density_1e22_per_cm3": 0.0415, "Hall_density_per_atom": 0.0133, "Hall_mobility_for_each_nm_of_path_cm2_V_s": 6.37}, "PBEsol": {"sign": "as of electrons", "Hall_density_1e22_per_cm3": 0.0696, "Hall_density_per_atom": 0.0223, "Hall_mobility_for_each_nm_of_path_cm2_V_s": 5.25}, "LAK": {"sign": "as of electrons", "Hall_density_1e22_per_cm3": 0.0307, "Hall_density_per_atom": 0.00982, "Hall_mobility_for_each_nm_of_path_cm2_V_s": 6.74}, "HSE06": {"sign": "as of electrons", "Hall_density_1e22_per_cm3": 0.0235, "Hall_density_per_atom": 0.00752, "Hall_mobility_for_each_nm_of_path_cm2_V_s": 6.23}, "r²SCAN with spin–orbit coupling": {"sign": "as of electrons", "Hall_density_1e22_per_cm3": 0.0577, "Hall_density_per_atom": 0.0184, "Hall_mobility_for_each_nm_of_path_cm2_V_s": 6.28}}, "by_band_in_r²SCAN_for_equal_paths": {"about": "The bands near the Fermi level, upwards in energy, but for those with next to no part. Two that a screw axis sticks together on a face of the zone count as one.", "bands": [{"percent_of_the_conductivity": 52.9, "part_of_the_mean_Hall_coefficient_1e-10_m3_C": 119.0}, {"percent_of_the_conductivity": 47.1, "part_of_the_mean_Hall_coefficient_1e-10_m3_C": -269.0}]}, "magnetoresistance": {"about": "The rise of the resistivity in a field, in % and to no finer than 0.001, for equal paths. It depends only on the field times the path. A mean is over fields and currents along x, y and z. These values have no lab check.", "transverse_mean": {"r²SCAN": {"100 T nm": 3.2, "1000 T nm": 180.0}, "PBEsol": {"100 T nm": 2.4, "1000 T nm": 140.0}, "LAK": {"100 T nm": 3.9, "1000 T nm": 210.0}, "HSE06": {"100 T nm": 4.3, "1000 T nm": 250.0}, "r²SCAN with spin–orbit coupling": {"100 T nm": 2.8, "1000 T nm": 150.0}}, "longitudinal_mean": {"r²SCAN": {"100 T nm": 0.27, "1000 T nm": 2.3}, "PBEsol": {"100 T nm": 0.24, "1000 T nm": 2.8}, "LAK": {"100 T nm": 0.26, "1000 T nm": 1.9}, "HSE06": {"100 T nm": 0.21, "1000 T nm": 1.2}, "r²SCAN with spin–orbit coupling": {"100 T nm": 0.36, "1000 T nm": 3.1}}, "in_r²SCAN_at_100_T_nm": {"field along x": {"current along x": 0.41, "current along y": 5.4, "current along z": 5.8}, "field along y": {"current along x": 2.6, "current along y": 0.033, "current along z": 0.71}, "field along z": {"current along x": 3.3, "current along y": 1.7, "current along z": 0.35}}}, "Fermi_surface": {"r²SCAN": {"rho_lambda_1e-16_ohm_m2": {"along a": 547.0, "along b": 141.0, "along c": 262.0, "mean": 236.0}, "mean_speed_1e5_m_s": 3.99, "ballistic_conductance_1e15_S_m2": {"(001)": 0.027, "(100)": 0.016, "(010)": 0.0424, "(110)": 0.0412, "(101)": 0.0263, "(011)": 0.0389, "(111)": 0.0382}}, "PBEsol": {"rho_lambda_1e-16_ohm_m2": {"along a": 345.0, "along b": 107.0, "along c": 189.0, "mean": 171.0}, "mean_speed_1e5_m_s": 4.23, "ballistic_conductance_1e15_S_m2": {"(001)": 0.0372, "(100)": 0.0242, "(010)": 0.0569, "(110)": 0.0554, "(101)": 0.0367, "(011)": 0.0526, "(111)": 0.0519}}, "LAK": {"rho_lambda_1e-16_ohm_m2": {"along a": 742.0, "along b": 180.0, "along c": 327.0, "mean": 301.0}, "mean_speed_1e5_m_s": 3.76, "ballistic_conductance_1e15_S_m2": {"(001)": 0.0217, "(100)": 0.0122, "(010)": 0.0333, "(110)": 0.0323, "(101)": 0.021, "(011)": 0.0306, "(111)": 0.0301}}, "HSE06": {"rho_lambda_1e-16_ohm_m2": {"along a": 786.0, "along b": 256.0, "along c": 536.0, "mean": 426.0}, "mean_speed_1e5_m_s": 4.67, "ballistic_conductance_1e15_S_m2": {"(001)": 0.0141, "(100)": 0.0103, "(010)": 0.0235, "(110)": 0.0229, "(101)": 0.0139, "(011)": 0.021, "(111)": 0.0207}}, "r²SCAN with spin–orbit coupling": {"rho_lambda_1e-16_ohm_m2": {"along a": 468.0, "along b": 104.0, "along c": 176.0, "mean": 172.0}, "mean_speed_1e5_m_s": 3.94, "ballistic_conductance_1e15_S_m2": {"(001)": 0.0388, "(100)": 0.0192, "(010)": 0.0574, "(110)": 0.0557, "(101)": 0.0374, "(011)": 0.0539, "(111)": 0.0529}}}, "at_0_K": {"Hall_coefficient_1e-10_m3_C": {"r²SCAN": {"equal_mean_free_paths": {"field along a": 89.8, "field along b": -495.0, "field along c": -111.0, "mean": -172.0}, "equal_relaxation_times": {"field along a": 161.0, "field along b": -645.0, "field along c": -147.0, "mean": -210.0}}, "PBEsol": {"equal_mean_free_paths": {"field along a": 51.6, "field along b": -258.0, "field along c": -73.1, "mean": -93.2}, "equal_relaxation_times": {"field along a": 47.1, "field along b": -351.0, "field along c": -118.0, "mean": -140.0}}, "LAK": {"equal_mean_free_paths": {"field along a": 106.0, "field along b": -732.0, "field along c": -155.0, "mean": -260.0}, "equal_relaxation_times": {"field along a": 301.0, "field along b": -883.0, "field along c": -156.0, "mean": -246.0}}, "HSE06": {"equal_mean_free_paths": {"field along a": 492.0, "field along b": -1110.0, "field along c": -177.0, "mean": -264.0}, "equal_relaxation_times": {"field along a": 378.0, "field along b": -1280.0, "field along c": -278.0, "mean": -393.0}}, "r²SCAN with spin–orbit coupling": {"equal_mean_free_paths": {"field along a": 69.0, "field along b": -344.0, "field along c": -86.8, "mean": -121.0}, "equal_relaxation_times": {"field along a": 88.9, "field along b": -431.0, "field along c": -96.1, "mean": -146.0}}}, "largest_change_of_a_component_with_finer_meshes_and_sheets_in_r²SCAN": {"equal_mean_free_paths": {"1e-10_m3_C": 0.99, "percent_of_the_largest_component": 0.2}, "equal_relaxation_times": {"1e-10_m3_C": 1.9, "percent_of_the_largest_component": 0.3}}}, "copper_calculated_likewise": {"Hall_coefficient_at_295_K_1e-10_m3_C": {"with_the_phonons'_scattering": {"r²SCAN": -0.399, "PBEsol": -0.389, "RPBE": -0.477}, "equal_mean_free_paths": {"r²SCAN": -0.357, "PBEsol": -0.358, "LAK": -0.35, "HSE06": -0.375}, "equal_relaxation_times": {"r²SCAN": -0.452, "PBEsol": -0.453, "LAK": -0.444, "HSE06": -0.472}}, "transverse_magnetoresistance_at_100_T_nm_percent": {"r²SCAN": 0.027, "PBEsol": 0.027, "LAK": 0.027, "HSE06": 0.028}}, "structure_in_r²SCAN": {"conventional_cell": {"lengths_A": [12.9842, 4.0941, 4.8098], "angles_deg": [90.0, 90.0, 90.0]}, "primitive_vectors_A": [[12.9842, 0.0, 0.0], [0.0, 4.0941, 0.0], [0.0, 0.0, 4.8098]], "fractional_sites": [["Au", 0.0, 0.0, 0.0], ["Au", 0.5, 0.0, 0.0], ["Te", 0.079, 0.5, 0.3026], ["Te", 0.421, 0.5, 0.3026], ["Te", 0.921, 0.5, 0.6974], ["Te", 0.579, 0.5, 0.6974], ["I", 0.25, 0.0, 0.7713], ["I", 0.75, 0.0, 0.2287]]}, "notes_on_the_results": {"doubts": ["In r²SCAN, PBEsol, LAK, HSE06 and r²SCAN with spin–orbit coupling its Fermi surface is small, so a slight shift of its bands or slight doping could change these values greatly.", "In r²SCAN its ρλ differs 3.9-fold between directions, so a polycrystal's Hall coefficient can lie far from this mean."]}, "run_times": ["r²SCAN relaxation of the crystal, with a search for lower electronic states, in our DFT code (8 atoms): 181 s on 32 vCPUs (Intel Xeon).", "r²SCAN Fermi sheets at 295 K, with their orbits in a magnetic field, in our DFT code (8 atoms): 45 s on 16 vCPUs (AMD EPYC 9755).", "r²SCAN Fermi sheets at 0 K, with their orbits in a magnetic field, in our DFT code, 2 runs (8 atoms): 54 to 61 s each on 16 vCPUs (Intel Xeon).", "PBEsol Fermi sheets at 295 K, with their orbits in a magnetic field, in our DFT code (8 atoms): 60 s on 16 vCPUs (Intel Xeon).", "PBEsol Fermi sheets at 0 K, with their orbits in a magnetic field, in our DFT code (8 atoms): 19 s on 16 vCPUs (Intel Xeon).", "LAK Fermi sheets at 295 K, with their orbits in a magnetic field, in our DFT code (8 atoms): 44 s on 16 vCPUs (Intel Xeon).", "LAK Fermi sheets at 0 K, with their orbits in a magnetic field, in our DFT code (8 atoms): 41 s on 16 vCPUs (Intel Xeon).", "HSE06 Fermi sheets at 295 K, with their orbits in a magnetic field, in our DFT code (8 atoms): 159 s on 16 vCPUs (Intel Xeon).", "HSE06 Fermi sheets at 0 K, with their orbits in a magnetic field, in our DFT code (8 atoms): 111 s on 16 vCPUs (AMD EPYC 9755).", "r²SCAN with spin–orbit coupling Fermi sheets at 295 K, with their orbits in a magnetic field, in our DFT code (8 atoms): 107 s on 16 vCPUs (AMD EPYC).", "r²SCAN with spin–orbit coupling Fermi sheets at 0 K, with their orbits in a magnetic field, in our DFT code (8 atoms): 116 s on 16 vCPUs (Intel Xeon)."]}